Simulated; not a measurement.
{"material": "amorphous Ni₆₁Si₃₉", "nominal_atomic_percent": {"Ni": 61.0, "Si": 39.0}, "how_its_cells_were_made": "The learned potential PET-MAD-S 1.6 cooled 6 melts of about 100 atoms (starting temperature 1600 to 1900 K) at 18 to 54 K/ps, with its pressure corrected to DFT's, to 45% of their starting temperature, and then to 300 K in a few ps. VASP, in r²SCAN at one k-point, without spin, then relaxed each glass's atoms and volume at 0 K. So fast a quench leaves more disorder than a real glass has, and the composition may really crystallise or unmix.", "cells": 6, "density": {"method": "The volume that VASP's r²SCAN gave after the learned potential's quench.", "known_error": "Against 31 measured amorphous metals it was 3% high on average, and its root-mean-square error in a change was 9%.", "g_per_cm3": 6.9}, "resistivity": {"method": "Calculated by the Kubo–Greenwood formula, in r²SCAN without spin, by our plane-wave PAW DFT code, at 500 eV on a shifted 3×3×3 mesh. The formula's delta function is broadened to a half-width of 0.1 eV at 1/e of its height. The cells' conductivities are averaged over the axes and then over the cells. The structure is VASP's relaxed one, with no thermal motion, so the temperature enters only by the Fermi function. Spin–orbit coupling, localisation beyond the cell, and a real sample's impurities, voids and surfaces are left out.", "known_error": "It narrowly missed our bar on 93 measured amorphous metals with under 40% of Mn, Fe and Co. It was about 10% low on average, and the root-mean-square error of the logarithm was 26% (32% among films), against 53% for one constant. By a split made afterwards, the 71 that are based on transition metals give 21% against 28%, with 83% of clearly different pairs in the right order, where our bar is 85%. All ten that measure over 300 µΩ cm came out at 0.4 to 0.7 of that. Only one of the 93 held nitrogen, and none was a boride or phosphide of an early transition metal.", "numerical_tests": "In tests on other cells, a 4×4×4 mesh moved seven resistivities by −2 to +7%. In PBEsol, 200 atoms moved three glasses' by about 1%, and raised a better conductor's by 19%. Our own sum on VASP's matrix elements agreed within 3% in three cells, in r²SCAN and PBEsol.", "cautions": ["Some of these results are doubtful; see the notes after them."], "at_300_k_microohm_cm": 185.0, "its_standard_error_over_the_cells": 8.0, "by_cell_microohm_cm": {"1": 202.0, "2": 174.0, "3": 159.0, "4": 178.0, "5": 203.0, "6": 208.0}, "at_other_broadenings_microohm_cm": {"0.05 eV": 211.0, "0.2 eV": 179.0, "0.4 eV": 176.0}, "notes_on_the_results": {"cautions": ["In cell 6, the program found no broadening at which the conductivity is level at 300 K.", "Among the checked alloys that were calculated at 100 to 200 µΩ cm, one constant did as well as this method (22%), so a small difference from another such alloy may not be real."]}}, "thermal_conductivity": {"method": "The electrons' part is from the same Kubo–Greenwood sums, in r²SCAN without spin, by our plane-wave PAW DFT code. The vibrations' part is by the harmonic theory of Allen and Feldman, in r²SCAN without spin, by our plane-wave PAW DFT code. That relaxed the atoms of cells 1 and 2 again, and found the force constants by perturbation theory, at 500 eV and Γ with the levels smeared by 0.2 eV. They were interpolated to 4×4×4 wavevectors, and the theory's delta function was given a standard deviation of 0.73 meV. The structure is frozen at every temperature. Anharmonicity and the long free paths of sound waves are left out.", "known_error": "It failed our check on 17 totals from laboratories, with a root-mean-square error of the logarithm of 44%, against 42% for a guess from one resistivity for all. Without one paper's three Fe–Sn films, whose values are indirect, those are 27 and 39%. By a split made afterwards, the seven non-magnetic ones, all bulk glasses of Zr or Pd, give 9 and 15%, but are too few to judge by. The electrons' part has the resistivity's error. In five non-magnetic glasses the vibrations' part was 0.4 to 0.8 of what the measured total leaves after the Wiedemann–Franz law. Only room temperature was compared.", "total_at_300_k_w_per_m_k": 4.77, "electrons_part_at_300_k_w_per_m_k": 4.01, "their_lorenz_number_v2_per_k2": 2.48e-08, "vibrations_part_at_300_k_w_per_m_k": 0.76, "total_by_temperature_w_per_m_k": {"100 K": 1.84, "150 K": 2.63, "200 K": 3.36, "250 K": 4.07, "300 K": 4.77, "400 K": 6.14, "500 K": 7.51, "600 K": 8.88}}, "thermopower": {"method": "The same Kubo–Greenwood sums, in r²SCAN without spin, by our plane-wave PAW DFT code.", "known_error": "It isn't converged in the mesh or the broadening, and halving or doubling that flipped its sign in about a third of 270 alloys. In three papers' nine glasses, eight of them based on Ca or Ga, its sign was right, and its root-mean-square error was 4 µV/K, against 6 for guessing zero. It didn't follow their changes with composition.", "at_300_k_microvolt_per_k": 1.5, "its_standard_error_over_the_cells": 2.0, "at_other_broadenings_microvolt_per_k": {"0.05 eV": 3.7, "0.2 eV": 0.8}}, "density_of_states": {"method": "Our sums over the same levels, in r²SCAN without spin, by our plane-wave PAW DFT code, each broadened by exp(−x²/s²) with s = 0.15 eV, and counting both spins.", "known_error": "It wasn't checked against measurements. A measured Sommerfeld coefficient is larger than the bare one, by the electrons' coupling to vibrations and spins.", "at_the_fermi_level_per_ev_and_atom": 0.35, "bare_sommerfeld_coefficient_mj_per_k2_and_mole_of_atoms": 0.82, "by_depth_below_the_fermi_level_per_ev_and_atom": {"0.5 eV": 0.59, "1 eV": 1.12, "1.5 eV": 1.85, "2 eV": 1.83, "2.5 eV": 1.5, "3 eV": 1.56, "3.5 eV": 1.42, "4 eV": 0.95, "4.5 eV": 0.75, "5 eV": 0.56, "5.5 eV": 0.43, "6 eV": 0.34, "6.5 eV": 0.3, "7 eV": 0.26, "7.5 eV": 0.12, "8 eV": 0.11}}, "thermodynamics": {"method": "Our harmonic sums over the modes of cells 1 and 2, in r²SCAN without spin, by our plane-wave PAW DFT code, at constant volume and with no part for electrons or spins.", "known_error": "They weren't checked against measurements. They leave out anharmonicity, expansion, the glass transition and the configurational entropy.", "heat_capacity_j_per_g_k": {"100 K": 0.246, "150 K": 0.35, "200 K": 0.412, "250 K": 0.449, "300 K": 0.472, "400 K": 0.497, "500 K": 0.509, "600 K": 0.516}, "vibrational_entropy_at_300_k_j_per_k_and_mole_of_atoms": 26.4, "zero_point_energy_mev_per_atom": 44.2}, "notes_on_the_results": {"remarks": ["1 of the 6 melts showed Bragg peaks at first, and ended amorphous only when cooled again, faster."]}, "run_times": ["r²SCAN ground state and Kubo–Greenwood sums in our DFT code, 6 runs (100 atoms): 148 to 160 s each on 16 vCPUs (AMD EPYC).", "r²SCAN relaxation, perturbation theory and Allen–Feldman sums in our DFT code, 2 runs (100 atoms): 522 to 527 s each on 16 vCPUs (AMD EPYC)."]}